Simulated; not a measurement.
{"formula": "Ba2NiOsO6", "space_group": "P-3m1", "property": "magnetic ground state among collinear orders", "method": {"name": "r²SCAN+U (U = 2.4 eV on Ni)", "program": "dft", "known_error": "On oxides and halides with a U in our tests, it told rightly whether a magnet has a net moment or is an antiferromagnet in 158 of 184, missed measured ordered moments by 0.3 μB on average, and gave an order to 10 of 11 that really have none. Its competing phases and elements may have used any of our builds. Put on one zero, their energies agreed within 0.13 meV per atom in nine of ten, but about one magnetic run in fifty ended in another state."}, "notes": ["The moments are spins alone, and a site's is that within a sphere whose radius is about 0.4 of its atom's shortest bond. That holds only a third to three quarters of a 4d or 5d ion's spin.", "A label such as Ni1 counts that element's sites, in the structure's order.", "The values with spin–orbit coupling rest on a further run, with no atom moved and the spins started along c. All the others leave it out.", "The polarisation is averaged over about 0.1 eV.", "Moments that are too large can reverse the polarisation's sign, as they do in iron.", "The magnetic orders were compared without spin–orbit coupling, which is strong on Os, and can change which is lowest."], "caution": "Some of these results are doubtful; see the notes after them.", "values": {"magnetic_order": "ferrimagnetic", "kind_of_order_is_decided_in_this_method": false, "net_moment_μB_per_formula_unit": 0.09, "magnetisation_T": 0.008, "site_moments_μB": {"Ni1": 1.76, "Ni2": -1.67, "Os1": -0.83, "Os2": 0.91, "O1": -0.1, "O2": 0.12}, "spin_polarisation_at_fermi_level_percent": 21, "with_spin_orbit": {"sizes_of_spin_moments_μB": {"Ni": 1.7, "Os": 0.84}, "net_spin_moment_μB_per_formula_unit": 0.03}, "without_it_on_the_same_k_points": {"sizes_of_spin_moments_μB": {"Ni": 1.7, "Os": 0.88}, "net_spin_moment_μB_per_formula_unit": 0.1}, "list_of_orders": [{"order": "the ground state's order (spins opposed in all of the Ni2–Os2 pairs at 2.66 Å, none of the Ni2–Os1 pairs at 3.95 Å, none of the Ni1–Os2 pairs at 4.00 Å and all of the Os1–Os2 pairs at 5.84 Å)", "energy_meV_per_magnetic_atom": -0.7}, {"order": "spins opposed in half of the Ni2–Os2 pairs at 2.66 Å, half of the Ni2–Os1 pairs at 3.95 Å, none of the Ni1–Os2 pairs at 4.00 Å and none of the Os1–Os2 pairs at 5.84 Å", "energy_meV_per_magnetic_atom": -0.4}, {"order": "parallel spins", "energy_meV_per_magnetic_atom": 0}, {"order": "Ni opposed to Os (spins opposed in all of the Ni2–Os2 pairs at 2.66 Å, all of the Ni2–Os1 pairs at 3.95 Å, all of the Ni1–Os2 pairs at 4.00 Å and none of the Os1–Os2 pairs at 5.84 Å)", "energy_meV_per_magnetic_atom": 22}]}, "measured": ["Measured: saturation moment per atom 0.071 μB (powder, 5 K, SQUID isothermal magnetization)."], "structure": {"cell": {"a": 5.742, "c": 14.095}, "sites": [["Ba", "2c", 0, 0, 0.2489], ["Ba", "2d", "1/3", "2/3", 0.0901], ["Ba", "2d", "1/3", "2/3", 0.4032], ["Ni", "1a", 0, 0, 0], ["Ni", "2d", "1/3", "2/3", 0.6516], ["Os", "1b", 0, 0, 0.5], ["Os", "2d", "1/3", "2/3", 0.8417], ["O", "6i", 0.1588, 0.8412, 0.5772], ["O", "6i", 0.1722, 0.8278, 0.9166], ["O", "6i", 0.5145, 0.4855, 0.2449]], "relaxed_in": "r²SCAN+U (U = 2.4 eV on Ni)", "starting_structure": "a measured one from the Crystallography Open Database"}, "ground_state": {"method": "r²SCAN+U", "program": "dft", "energy_above_hull_meV_per_atom": 0}, "notes_on_the_results": {"notes": ["By their coarse meshes of k-points, the list's energies can be several meV off.", "The magnetic order is undecided, since the lowest states are too close to rank with confidence. One of them has a net moment of 2.7 μB per formula unit, and the values are for another. Spins are opposed in all of the Ni2–Os2 pairs at 2.68 Å. The pairs that O bridges at over 140° are Ni–O–Os at 3.94 Å (177°) and 4.00 Å (179°), all parallel.", "This is the lowest state found from 34 collinear starts. The list's distances and energies, per Ni or Os atom, are from rougher runs with fewer k-points, on the structure relaxed from parallel spins. With the two compared states relaxed and with the full k-points, this state lies 1.4 meV per Ni or Os atom below parallel spins. The list leaves out further states, from +3.8 up.", "The Os ions lie on a symmetry axis and, by a rough count from the net moment, may have their d level partly filled. Uniform strains that split it led to no clearly lower state, but no run started from a Jahn–Teller distortion that alternates from ion to ion. So r²SCAN+U could have missed a gap that needs such a distortion, or an order of the orbitals or charges.", "The electrons with a U may settle in several states, and this is the lowest that a search found in this cell.", "The ground state's Fermi level lies about 0.2 eV below a gap of about 0.5 eV, with 3 holes between them for every 30 atoms. It isn't a half-metal: the minority spin has a gap of 0.66 eV, but the Fermi level lies 0.15 eV below it.", "The crystal comes out as a metal with its U, which suits insulators: a U favours moments, and an order of charges or orbitals that would open a gap can be missed.", "Spin–orbit coupling takes the ground state's density of states at the Fermi level from 0.53 to 0.37 per eV per atom. So large a change may come from a sharp peak, and is then unreliable."]}}